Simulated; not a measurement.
{"material": "amorphous Hf₀.₆Tb₀.₄O₁.₈ on monolayer WSe₂", "family": "amorphous insulators on monolayer channels", "design": {"channel": "WSe2", "host": "Hf", "guest": "Tb", "share": 0.4, "nitrogen": 0}, "what": "one periodic stack of amorphous Hf₀.₆Tb₀.₄O₁.₈ and monolayer WSe₂, with two interfaces", "formula": "Hf24Tb16W12H8O76Se24", "method": "A stack is periodic, with one perfect trigonal prismatic sheet of 12 formula units between the two faces of a film of the insulator. The film was melted and quenched alone by the learned potential PET-MAD, with every mass set to 25 u, and four hydrogens on each face, which extra anions balance (two H₂O in an oxide). Restraints kept it within 21 Å, the anions apart, and each hydrogen on an anion near its face. That potential, with D3's dispersion, laid the sheet on the film and set the stack's height. Then r²SCAN+rVV10 relaxed its atoms for up to about eight steps at Γ, and r²SCAN at one other k-point lined up the sheet and the film's middle by the potentials at their atoms. The insulator's edges are medians over 6 cells of the glass alone, which PET-MAD quenched and r²SCAN relaxed. They are from PBE0 with 1/ε∞ of exact exchange, in one snapshot of PET-MAD's zero-point and 300 K vibrations. The sheet is cut from the 2H crystal, as r²SCAN+rVV10 relaxes that. Its edges are the free sheet's in HSE06, each moved as spin–orbit coupling moves r²SCAN's. The code is our DFT code, but for the crystal, the spin–orbit shifts and the glass's ε∞, which are VASP's.", "check_against_measurements": {"summary": "This method failed its check, against 20 barriers for holes by photoemission on MoS₂ and WS₂ of one or more layers. A change of insulator was 1.31 eV off (root mean square), where 0.5 was allowed and predicting no change gives 1.28. The values were 1.0 eV off, and the worst, one each of TiO₂ and ZnO, 2.5 eV. Three changes of channel on silica were 0.95 eV off, against 0.57. Six conduction edges by internal photoemission were from 0.4 eV too low to 1.4 eV too high. These figures are from before hydrogen was tethered to the anions in the melt. The channel's gap, which the barrier for electrons subtracts, is unchecked, as are the density, the permittivity and the bonds.", "properties": {}}, "known_limit": "Where our DFT code holds a lanthanide's 4f shell in the core, it uses pslibrary's PAW files with an added f projector. That projector was set by agreement with VASP, so a repeat in VASP isn't wholly independent.", "caveats": ["The barriers rest on the dipoles of the film's faces, which the potential and the assumed amount of hydrogen set, and the standard errors leave that out. The potential feels no long-range field, and nothing keeps a film unpolarised. So a stack's barriers are for the film's middle, between faces whose own can differ by 2 eV. An insulator that is grown on a sheet may meet it quite differently, and its screening of the sheet's gap isn't included.", "A stack has a gap if r²SCAN gives it over 0.3 eV at its one k-point. The others are averaged in, and the mean is unsound if they are the majority.", "The learned potential treated Tb as Y. DFT has Tb with its 4f shell in the core, so the edges leave out any 4f levels.", "By our own rule, a cell is partly crystallised if its cations' strongest Bragg peak is over half a perfect crystal's. Glassy ones have 0.15 to 0.4 of it, and some lie between.", "The hybrid's gaps of these glasses can miss those of real films by about 2 eV either way. Silica's is 9.9 eV against a measured 8.9 (Afanas'ev and Stesmans, 2000).", "The quick quench leaves defects in some films, such as molecules of water, or silicon with under four anions."], "this_stack": {"electron_barrier_ev": 2.195, "hole_barrier_ev": 2.058, "r2scan_gap_at_one_k_point_ev": 2.245}, "mean_of_all_stacks": {"electron_barrier_ev": 2.242, "hole_barrier_ev": 2.011, "percent_with_a_gap": 100.0}, "partly_crystallised": false, "strongest_bragg_peak_of_the_cations": 0.221, "closest_pair_across_without_hydrogen": {"atoms": "Se–O", "angstrom": 2.92}, "hydrogens_on_no_anion": 0, "oxygens_with_two_or_more_hydrogens": 0, "quench_ps": 14.4, "structure_from_learned_potential": {"lattice_angstrom": [[11.424, 0.0, 0.0], [-5.712, 9.894, 0.0], [0.0, 0.0, 22.745]], "sites_fractional": [["W", 0.1485, 0.647, 0.0779], ["Se", 0.8142, 0.3139, 0.0047], ["Se", 0.8164, 0.3173, 0.1497], ["W", 0.3158, 0.9817, 0.0783], ["Se", 0.983, 0.6487, 0.0046], ["Se", 0.9822, 0.6475, 0.1509], ["W", 0.1489, 0.1476, 0.0779], ["Se", 0.8146, 0.8136, 0.0056], ["Se", 0.8162, 0.8145, 0.1516], ["W", 0.3128, 0.4772, 0.0787], ["Se", 0.9808, 0.1459, 0.0044], ["Se", 0.9827, 0.1486, 0.1509], ["W", 0.4803, 0.8127, 0.0799], ["Se", 0.1487, 0.4806, 0.0042], ["Se", 0.1463, 0.4784, 0.1502], ["W", 0.482, 0.3139, 0.0784], ["Se", 0.1491, 0.9811, 0.0051], ["Se", 0.1487, 0.9814, 0.1514], ["W", 0.649, 0.6468, 0.0792], ["Se", 0.3155, 0.3131, 0.0047], ["Se", 0.3148, 0.3124, 0.1518], ["W", 0.8159, 0.9805, 0.0786], ["Se", 0.4797, 0.6453, 0.0083], ["Se", 0.48, 0.6448, 0.1523], ["W", 0.6482, 0.1486, 0.0782], ["Se", 0.3173, 0.8145, 0.006], ["Se", 0.3137, 0.8145, 0.1511], ["W", 0.8148, 0.4821, 0.0773], ["Se", 0.4822, 0.1475, 0.0048], ["Se", 0.4824, 0.1475, 0.152], ["W", 0.9822, 0.8146, 0.0782], ["Se", 0.6474, 0.4815, 0.0047], ["Se", 0.6489, 0.4805, 0.1518], ["W", 0.9815, 0.3136, 0.077], ["Se", 0.6464, 0.9787, 0.0072], ["Se", 0.6481, 0.9807, 0.151], ["O", 0.8895, 0.9535, 0.7181], ["Tb", 0.0998, 0.511, 0.4473], ["O", 0.105, 0.9443, 0.789], ["O", 0.2041, 0.5323, 0.7533], ["O", 0.3212, 0.2665, 0.4617], ["Hf", 0.5376, 0.0269, 0.5901], ["Tb", 0.7081, 0.4087, 0.3967], ["Hf", 0.2591, 0.5208, 0.3279], ["O", 0.535, 0.4313, 0.3826], ["Tb", 0.3162, 0.7404, 0.6972], ["O", 0.7971, 0.1679, 0.2623], ["Hf", 0.5832, 0.1058, 0.7451], ["O", 0.5096, 0.9462, 0.3197], ["O", 0.7951, 0.0234, 0.3763], ["O", 0.743, 0.3074, 0.7413], ["Hf", 0.8813, 0.1832, 0.8238], ["O", 0.0537, 0.4358, 0.3363], ["O", 0.2036, 0.7909, 0.7666], ["Hf", 0.5604, 0.8721, 0.8261], ["O", 0.6779, 0.7157, 0.6495], ["O", 0.955, 0.627, 0.8348], ["O", 0.47, 0.1846, 0.573], ["O", 0.9462, 0.5553, 0.4091], ["Hf", 0.1403, 0.4164, 0.5909], ["O", 0.1394, 0.5682, 0.6406], ["O", 0.9691, 0.3997, 0.8172], ["O", 0.4218, 0.1494, 0.7566], ["O", 0.3772, 0.7318, 0.8437], ["O", 0.712, 0.1726, 0.5515], ["O", 0.4006, 0.9506, 0.5183], ["O", 0.2697, 0.3618, 0.3061], ["O", 0.1741, 0.7546, 0.4729], ["Tb", 0.9855, 0.3937, 0.7134], ["Hf", 0.8037, 0.4359, 0.8107], ["O", 0.9193, 0.9724, 0.5895], ["O", 0.4216, 0.4802, 0.816], ["O", 0.1904, 0.6254, 0.2658], ["Hf", 0.0707, 0.9377, 0.6068], ["Tb", 0.3583, 0.2481, 0.3539], ["Hf", 0.9939, 0.7464, 0.7588], ["O", 0.9952, 0.2256, 0.7456], ["Tb", 0.1616, 0.6264, 0.8339], ["O", 0.2734, 0.4048, 0.642], ["O", 0.7519, 0.2652, 0.8636], ["O", 0.5443, 0.4458, 0.608], ["O", 0.9552, 0.2957, 0.6255], ["O", 0.3327, 0.057, 0.4082], ["Tb", 0.6646, 0.3681, 0.5503], ["O", 0.945, 0.8313, 0.4536], ["O", 0.9355, 0.7408, 0.5633], ["O", 0.5713, 0.6578, 0.5184], ["O", 0.214, 0.6668, 0.377], ["O", 0.6198, 0.7605, 0.8891], ["O", 0.3262, 0.1469, 0.8634], ["O", 0.6438, 0.7797, 0.7783], ["Tb", 0.9418, 0.2191, 0.3421], ["O", 0.7336, 0.2288, 0.3661], ["Hf", 0.2923, 0.9798, 0.822], ["Hf", 0.6812, 0.549, 0.6756], ["O", 0.5025, 0.0896, 0.6651], ["O", 0.9692, 0.2818, 0.4375], ["O", 0.5157, 0.8951, 0.7315], ["O", 0.7955, 0.0143, 0.504], ["Tb", 0.471, 0.5993, 0.5998], ["Tb", 0.9258, 0.8936, 0.3679], ["O", 0.6954, 0.7602, 0.4131], ["O", 0.2595, 0.262, 0.7546], ["Hf", 0.9917, 0.6305, 0.6264], ["O", 0.489, 0.014, 0.8243], ["Tb", 0.4969, 0.5662, 0.4321], ["Tb", 0.3476, 0.8772, 0.406], ["Hf", 0.262, 0.7529, 0.5502], ["O", 0.4389, 0.6395, 0.6933], ["Tb", 0.6356, 0.6177, 0.8291], ["Hf", 0.3645, 0.1218, 0.4933], ["O", 0.5908, 0.2454, 0.4648], ["O", 0.2668, 0.5703, 0.5345], ["O", 0.976, 0.5774, 0.7186], ["O", 0.1918, 0.0314, 0.5384], ["Hf", 0.699, 0.8783, 0.7007], ["Tb", 0.7806, 0.8171, 0.512], ["O", 0.8329, 0.4973, 0.3038], ["O", 0.9955, 0.1035, 0.8376], ["O", 0.0745, 0.2503, 0.5376], ["O", 0.7588, 0.5305, 0.483], ["Hf", 0.8642, 0.1135, 0.5797], ["O", 0.7578, 0.8466, 0.2961], ["Tb", 0.7126, 0.1161, 0.452], ["O", 0.5063, 0.222, 0.3027], ["O", 0.6211, 0.4109, 0.8402], ["Hf", 0.0621, 0.0917, 0.7562], ["O", 0.0759, 0.1262, 0.3828], ["Hf", 0.0374, 0.6228, 0.3275], ["O", 0.7757, 0.6143, 0.7595], ["Tb", 0.3888, 0.2208, 0.6622], ["O", 0.5116, 0.4151, 0.7208], ["O", 0.1716, 0.0758, 0.6686], ["O", 0.7321, 0.0621, 0.7685], ["O", 0.9756, 0.7791, 0.673], ["O", 0.6971, 0.0015, 0.632], ["O", 0.5453, 0.9088, 0.4306], ["O", 0.0361, 0.7928, 0.3308], ["Hf", 0.6196, 0.8524, 0.3611], ["Hf", 0.4253, 0.2985, 0.8089], ["Hf", 0.1351, 0.2475, 0.4537], ["O", 0.4519, 0.6582, 0.3528], ["O", 0.7303, 0.022, 0.8791], ["O", 0.7918, 0.4874, 0.6291], ["Hf", 0.3308, 0.4666, 0.7357], ["O", 0.428, 0.8126, 0.6046], ["Hf", 0.9594, 0.6759, 0.4835], ["O", 0.0204, 0.5605, 0.5405], ["O", 0.2051, 0.833, 0.8855], ["O", 0.2457, 0.4424, 0.4192], ["Hf", 0.6145, 0.1365, 0.2993], ["O", 0.182, 0.8127, 0.6124], ["H", 0.2515, 0.7062, 0.2444], ["H", 0.7297, 0.7708, 0.27], ["H", 0.8009, 0.1158, 0.2299], ["H", 0.7916, 0.5017, 0.2677], ["H", 0.6632, 0.2073, 0.8795], ["H", 0.7632, 0.969, 0.8984], ["H", 0.5568, 0.7239, 0.9214], ["H", 0.1255, 0.8253, 0.9038]]}, "structure_after_r2scan": {"lattice_angstrom": [[11.424, 0.0, 0.0], [-5.712, 9.894, 0.0], [0.0, 0.0, 22.745]], "sites_fractional": [["W", 0.1357, 0.6172, 0.0783], ["Se", 0.8022, 0.2843, 0.0043], ["Se", 0.8022, 0.2885, 0.1504], ["W", 0.3028, 0.9521, 0.0775], ["Se", 0.9708, 0.6189, 0.004], ["Se", 0.9691, 0.618, 0.1513], ["W", 0.1359, 0.118, 0.0783], ["Se", 0.8023, 0.7843, 0.0048], ["Se", 0.8032, 0.784, 0.1514], ["W", 0.3001, 0.4483, 0.0796], ["Se", 0.9685, 0.1175, 0.0048], ["Se", 0.9696, 0.1183, 0.1517], ["W", 0.4684, 0.7832, 0.0793], ["Se", 0.1357, 0.4503, 0.0049], ["Se", 0.1334, 0.4497, 0.1522], ["W", 0.4688, 0.2845, 0.0781], ["Se", 0.1359, 0.9527, 0.0045], ["Se", 0.1362, 0.9512, 0.1516], ["W", 0.6355, 0.6173, 0.0786], ["Se", 0.3018, 0.2843, 0.0048], ["Se", 0.3024, 0.2827, 0.1526], ["W", 0.8022, 0.9509, 0.0785], ["Se", 0.4655, 0.6142, 0.0071], ["Se", 0.4682, 0.616, 0.153], ["W", 0.6357, 0.1185, 0.0781], ["Se", 0.3039, 0.7841, 0.0051], ["Se", 0.3021, 0.7863, 0.1506], ["W", 0.8024, 0.4527, 0.0769], ["Se", 0.4696, 0.1185, 0.004], ["Se", 0.4693, 0.1178, 0.1517], ["W", 0.9699, 0.7849, 0.0779], ["Se", 0.6345, 0.4515, 0.004], ["Se", 0.6363, 0.451, 0.1516], ["W", 0.9681, 0.2843, 0.0782], ["Se", 0.6335, 0.9496, 0.0062], ["Se", 0.635, 0.951, 0.1518], ["O", 0.8931, 0.9578, 0.7211], ["Tb", 0.1005, 0.5163, 0.4496], ["O", 0.1075, 0.9563, 0.7916], ["O", 0.2061, 0.5419, 0.7514], ["O", 0.3307, 0.2783, 0.4606], ["Hf", 0.5509, 0.0418, 0.5901], ["Tb", 0.7113, 0.4159, 0.3946], ["Hf", 0.2608, 0.5273, 0.3299], ["O", 0.5357, 0.4342, 0.378], ["Tb", 0.3183, 0.7517, 0.6974], ["O", 0.7953, 0.1534, 0.2604], ["Hf", 0.5862, 0.1153, 0.7454], ["O", 0.5119, 0.9526, 0.322], ["O", 0.8003, 0.0312, 0.3764], ["O", 0.7474, 0.3165, 0.7399], ["Hf", 0.8834, 0.1934, 0.8241], ["O", 0.0551, 0.4433, 0.3391], ["O", 0.2068, 0.8067, 0.7654], ["Hf", 0.5607, 0.8816, 0.8267], ["O", 0.683, 0.7285, 0.6486], ["O", 0.9526, 0.6418, 0.8352], ["O", 0.4902, 0.1998, 0.5724], ["O", 0.9473, 0.5619, 0.4094], ["Hf", 0.1451, 0.4239, 0.5914], ["O", 0.1361, 0.5728, 0.6393], ["O", 0.9719, 0.412, 0.8174], ["O", 0.4241, 0.1583, 0.7555], ["O", 0.376, 0.7409, 0.8409], ["O", 0.7252, 0.1842, 0.5508], ["O", 0.4122, 0.9636, 0.5173], ["O", 0.2566, 0.3611, 0.3074], ["O", 0.1734, 0.7571, 0.4763], ["Tb", 0.9846, 0.402, 0.7121], ["Hf", 0.8082, 0.4491, 0.8087], ["O", 0.9292, 0.9831, 0.5904], ["O", 0.4332, 0.4961, 0.8145], ["O", 0.195, 0.6323, 0.2669], ["Hf", 0.0803, 0.9495, 0.6078], ["Tb", 0.3582, 0.2489, 0.352], ["Hf", 0.9945, 0.7616, 0.758], ["O", 0.9956, 0.2337, 0.7467], ["Tb", 0.1582, 0.6363, 0.8306], ["O", 0.2812, 0.418, 0.642], ["O", 0.7523, 0.2749, 0.8614], ["O", 0.5533, 0.4601, 0.605], ["O", 0.9632, 0.3002, 0.6262], ["O", 0.339, 0.0657, 0.4097], ["Tb", 0.6861, 0.3856, 0.5496], ["O", 0.952, 0.8421, 0.4544], ["O", 0.9428, 0.7516, 0.5633], ["O", 0.5726, 0.6715, 0.5171], ["O", 0.216, 0.674, 0.3787], ["O", 0.6023, 0.7628, 0.893], ["O", 0.3331, 0.1602, 0.8626], ["O", 0.6488, 0.7916, 0.7802], ["Tb", 0.9533, 0.225, 0.3391], ["O", 0.7401, 0.2367, 0.3642], ["Hf", 0.295, 0.9907, 0.8223], ["Hf", 0.6812, 0.5585, 0.6751], ["O", 0.5063, 0.0962, 0.6649], ["O", 0.9742, 0.2842, 0.4362], ["O", 0.5191, 0.9054, 0.7322], ["O", 0.805, 0.0207, 0.504], ["Tb", 0.4763, 0.6132, 0.5998], ["Tb", 0.9289, 0.9014, 0.3683], ["O", 0.7026, 0.7655, 0.4109], ["O", 0.2619, 0.2749, 0.7562], ["Hf", 0.9941, 0.6385, 0.6254], ["O", 0.4927, 0.025, 0.8249], ["Tb", 0.5036, 0.5704, 0.4319], ["Tb", 0.3551, 0.8849, 0.4074], ["Hf", 0.2787, 0.7721, 0.5501], ["O", 0.4464, 0.6532, 0.695], ["Tb", 0.6453, 0.6328, 0.8323], ["Hf", 0.3808, 0.1399, 0.4932], ["O", 0.5998, 0.2564, 0.4641], ["O", 0.2631, 0.5813, 0.5345], ["O", 0.9829, 0.591, 0.7225], ["O", 0.2136, 0.0523, 0.544], ["Hf", 0.7035, 0.8886, 0.7023], ["Tb", 0.7868, 0.8219, 0.5143], ["O", 0.8365, 0.4991, 0.3017], ["O", 0.9976, 0.1144, 0.8394], ["O", 0.0835, 0.2618, 0.5366], ["O", 0.7545, 0.5467, 0.4801], ["Hf", 0.8726, 0.1218, 0.5794], ["O", 0.7623, 0.8627, 0.2932], ["Tb", 0.7248, 0.1251, 0.4508], ["O", 0.5078, 0.2217, 0.3003], ["O", 0.6259, 0.4219, 0.838], ["Hf", 0.0663, 0.1038, 0.7579], ["O", 0.0833, 0.1317, 0.383], ["Hf", 0.0394, 0.6275, 0.3281], ["O", 0.7767, 0.6258, 0.7572], ["Tb", 0.3946, 0.2294, 0.6593], ["O", 0.5123, 0.4209, 0.7184], ["O", 0.1755, 0.0846, 0.6711], ["O", 0.7346, 0.0702, 0.7688], ["O", 0.9846, 0.7907, 0.672], ["O", 0.7058, 0.0134, 0.6326], ["O", 0.5535, 0.9147, 0.4317], ["O", 0.035, 0.7954, 0.3301], ["Hf", 0.6244, 0.8581, 0.3617], ["Hf", 0.4307, 0.3098, 0.8071], ["Hf", 0.1418, 0.2559, 0.4529], ["O", 0.4551, 0.665, 0.3533], ["O", 0.7323, 0.0307, 0.8796], ["O", 0.7967, 0.4967, 0.6339], ["Hf", 0.336, 0.4791, 0.7359], ["O", 0.4395, 0.8244, 0.6048], ["Hf", 0.9603, 0.6819, 0.4829], ["O", 0.9882, 0.5457, 0.5397], ["O", 0.2071, 0.8419, 0.8855], ["O", 0.2511, 0.4512, 0.4205], ["Hf", 0.62, 0.1405, 0.2992], ["O", 0.1893, 0.8194, 0.612], ["H", 0.2628, 0.7203, 0.2529], ["H", 0.7352, 0.7882, 0.2665], ["H", 0.7844, 0.0715, 0.2429], ["H", 0.7934, 0.5198, 0.2702], ["H", 0.6624, 0.2154, 0.8762], ["H", 0.7666, 0.9814, 0.9009], ["H", 0.5148, 0.7078, 0.9108], ["H", 0.1217, 0.8295, 0.8994]]}, "definitions": "The barrier for holes is the channel's valence edge less the insulator's, and that for electrons is the insulator's conduction edge less the channel's. By our own rule, the glass's valence edge passes over one filled level for every 20 anions, which in oxides usually puts it 0.2 to 0.7 eV under the highest, and with nitrogen can put it further. Its conduction edge passes over up to as many empty levels that are spread over fewer than ten atoms.", "run_times": ["r²SCAN and HSE06 on the channel in our DFT code, 2 runs (3 to 12 atoms): 24 to 45 s each on 16 vCPUs (AMD EPYC, Intel Xeon).", "melt, quench and vibrations of the glass with PET-MAD, 6 runs (98 atoms): 1,477 to 5,778 s each on 4 vCPUs (AMD EPYC).", "r²SCAN relaxation of the glass in our DFT code, 6 runs (98 atoms): 142 to 826 s each on 16 vCPUs (AMD EPYC, Intel Xeon).", "levels of the glass in our DFT code, once with HSE06 and twice with dielectric-dependent PBE0, 6 runs (98 atoms): 425 to 675 s each on 16 vCPUs (AMD EPYC).", "melt and quench of the film with PET-MAD, 16 runs (124 atoms): 1,790 to 3,581 s each on 4 vCPUs (AMD EPYC).", "relaxation of the sheet on the film with PET-MAD and D3, 16 runs (160 atoms): 363 to 1,003 s each on 4 vCPUs (AMD EPYC).", "r²SCAN+rVV10 relaxation of the stack in our DFT code, 16 runs (160 atoms): 100 to 178 s each on 16 vCPUs (AMD EPYC, Intel Xeon)."]}